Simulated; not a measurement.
{"formula": "Sr2Pt3ZnSi4", "space_group": "P-4m2", "property": "vacancy", "of": {"defect": "Sr vacancy", "charge": 0}, "method": {"name": "r²SCAN supercell, relaxed in a fixed cell", "program": "dft", "known_error": "In 25 pure metals the vacancy's energy was 0.3 eV from the measured one on average and up to 1.1 eV off; no alloy or metallic compound was checked, and of magnetic compounds only two oxides, whose O vacancies were 0.3 and 0.9 eV too high."}, "notes": ["It is in a supercell of 50 atoms that repeats every 9.6 Å.", "In the compound the chemical potential of Sr is at most its element's, and wherever it is lower, the vacancy costs less by as much.", "The values leave out spin–orbit coupling."], "values": {"formation_energy_with_its_atom_put_in_its_element_eV": 3.88, "the_same_with_no_atom_moved_eV": 4.02, "element_as": "fcc Sr (space group Fm-3m, ferromagnetic in r²SCAN, unlike the real metal; the moments lower that metal by about 8 meV per Sr atom)", "change_of_net_moment_muB": 0.0}, "structure": {"cell": {"a": 4.281, "c": 10.04}, "sites": [["Sr", "2g", 0, 0.5, 0.251], ["Pt", "1a", 0, 0, 0], ["Pt", "2g", 0, 0.5, 0.6188], ["Zn", "1b", 0.5, 0.5, 0], ["Si", "1c", 0.5, 0.5, 0.5], ["Si", "1d", 0, 0, 0.5], ["Si", "2g", 0, 0.5, 0.8655]], "relaxed_in": "r²SCAN", "starting_structure": "a calculated one from the Alexandria database"}, "ground_state": {"method": "r²SCAN", "program": "dft", "energy_above_hull_meV_per_atom": 9, "magnetic_order": "none"}, "notes_on_the_results": {"notes": ["Relaxing moves the nearest atoms: 9 Si by between 0.08 Å inwards and 0.08 Å outwards; 7 Pt by between 0.07 Å inwards and 0.10 Å outwards; 2 Zn by 0.08 to 0.22 Å inwards.", "A learned potential (PET-OMat) gave DFT its first guess, and found no other low minimum by pushing the atoms around this vacancy."]}, "run_times": {"this_property": ["The learned potential PET-OMat, relaxations of a supercell with a vacancy (49 atoms, 1 defect position): 29 s on 16 vCPUs (AMD EPYC).", "r²SCAN relaxation in a fixed cell, 2 runs (18 k-points): 31 s (50 atoms, 4 steps) and 40 s (49 atoms, 5 steps) on 16 vCPUs (AMD EPYC).", "r²SCAN single point, 4 runs (49 atoms): from 30 s (18 k-points) to 3.2 min (180 k-points) on 16 vCPUs (AMD EPYC), summing to 5.4 min.", "r²SCAN single point, 2 runs (10 atoms): 15 s (90 k-points) and 1.9 min (900 k-points) on 4 vCPUs (AMD EPYC).", "Together these used 2.0 vCPU-hours.", "Its runs, timed or not, include those on the perfect crystal, but not any shared ones behind its element's energy."]}}